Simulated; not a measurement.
{"formula": "Mg2B2O5", "space_group": "P-1", "property": "large polarons", "method": {"name": "r²SCAN, by Fröhlich's model and Feynman's solution of it, from the band masses, the Born charges and the vibrations at Γ", "program": "dft", "known_error": "In our tests on six simple semiconductors and halides, the electrons' coupling lay within 20% of the value that follows from measurements in five (listed by Devreese, arXiv:cond-mat/0004497) and was half of it in CuCl (whose measured phonon we took from memory), and holes, edges of d or f bands and compounds of Pb, Bi or Po weren't tested."}, "notes": ["Masses are in electron masses, at the polar phonons' energy from each band edge, and α is the Fröhlich coupling. The model leaves out short-range forces, which can trap a carrier whatever its α.", "Here k is in the reciprocal vectors of the cell that is given.", "The remaining notes are on the crystal's structure and ground state.", "The gap in r²SCAN is typically 20 to 30% too narrow, by our tests."], "caution": "Some of these results are doubtful; see the notes after them.", "structure": {"cell": {"a": 3.111, "b": 6.161, "c": 9.203, "alpha": 104.43, "beta": 90.28, "gamma": 92.09}, "sites": [["Mg", "2i", 0.2314, 0.2098, 0.3543], ["Mg", "2i", 0.2655, 0.6271, 0.8973], ["B", "2i", 0.1642, 0.1205, 0.8308], ["B", "2i", 0.1996, 0.6817, 0.3569], ["O", "2i", 0.0631, 0.8618, 0.3001], ["O", "2i", 0.2356, 0.3042, 0.9466], ["O", "2i", 0.2419, 0.4776, 0.2583], ["O", "2i", 0.2706, 0.7248, 0.5053], ["O", "2i", 0.277, 0.9069, 0.8197]], "relaxed_in": "r²SCAN", "starting_structure": "a measured one from the Crystallography Open Database"}, "values": {"electron_frohlich_coupling": 2.04, "electron_polaron_binding_meV": 179, "electron_polaron_mass_m_e": 0.72, "hole_frohlich_coupling": 6.73, "hole_polaron_binding_meV": null, "hole_polaron_mass_m_e": null, "mean_longitudinal_polar_phonon_meV": 85}, "ground_state": {"method": "r²SCAN", "program": "dft", "energy_above_hull_meV_per_atom": 0, "magnetic_order": "none"}, "notes_on_the_results": {"notes": ["ε∞ is 2.69 and ε₀ is 6.69, and 1/ε∞ − 1/ε₀, as a mean over directions, is 0.223. The longitudinal polar modes that screen most lie between 50 and 189 meV. One mean stands for them only roughly.", "Electrons, at Γ: the conductivity mass is 0.48, and α uses ⟨√m⟩² = 0.49. Summed over the polar modes, α is 2.04, and with a mean phonon of 85 meV the length √(ħ/2mω) is 9.6 Å. The polaron is bound by 179 meV, and its mass is 0.72.", "Holes, at a point near k = (0.3, −0.16, 0.19): the conductivity mass is 4.2, and α uses ⟨√m⟩² = 5.0. Summed over the polar modes, α is 6.73, and with a mean phonon of 83 meV the length √(ħ/2mω) is 3.0 Å. The polaron is bound by 636 meV, and its mass is 140. With the band's anisotropy, the coupling is taken to add to the polaron's mass as α = 8.09 would in a round band. By direction and band, the masses run from about 2.5 to 23 or more, so one mass stands for them only roughly. The polaron's binding and mass count as no value, since so strongly coupled a carrier may well trap itself and hop, which a large polaron's model doesn't describe."]}, "run_times": {"this_property": ["r²SCAN DFPT Γ-point phonons, permittivity and Born charges with their ground state (18 atoms, 60 k-points): 3.4 min on 16 vCPUs (AMD EPYC).", "r²SCAN single point with band energies, 2 runs (18 atoms, 60 k-points): 6 s (bands at 189 k-points) and 16 s (bands at 393 k-points) on 16 vCPUs (AMD EPYC).", "r²SCAN single point with band energies (18 atoms, 60 k-points, bands at 1 k-point): 12 s on 4 vCPUs (Intel Xeon).", "Together these used 62 vCPU-minutes."]}}